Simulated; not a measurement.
{"formula": "BaIrO4", "space_group": "P-1", "property": "Mössbauer parameters", "of": {"nucleus": "193Ir"}, "method": {"name": "r²SCAN", "program": "dft", "known_error": "These runs use the DFT code's usual PAW data, as the ground state did."}, "notes": ["The hyperfine field rests on the calculated magnetic order, leaves out its orbital and dipolar parts, which can be as large, and isn't given as a value. It has hardly been tested at this nucleus, and may be several times off.", "Spin–orbit coupling is left out, which can move the gradients at and beside Ir. In our tests it moved some heavy elements' by next to nothing, and Bi's in Bi₂Se₃ by over half.", "The gradients are those of the magnetic state, whose order, uneven filling of the orbitals or slight distortion can give a site a gradient or an asymmetry that the structure's symmetry forbids.", "The gradient at Ir depends on how its open d shell is filled, which spin–orbit coupling, left out here, can change. In our tests on four salts of Fe with nearly degenerate d orbitals, the splittings were mostly 1.6 to 3 times too large.", "Where the asymmetry is near 1, the signs and Vzz's axis say little.", "The remaining notes are on the crystal's structure and ground state.", "The magnetic orders were compared without spin–orbit coupling, which is strong on Ir, and can change which is lowest.", "r²SCAN can choose the wrong magnetic order, or give one to a crystal that really has none."], "caution": "The crystal's structure or ground state is in some doubt; see the notes after the results.", "structure": {"cell": {"a": 5.677, "b": 6.207, "c": 6.346, "alpha": 102.33, "beta": 109.86, "gamma": 100.52}, "sites": [["Ba", "2i", 0.1447, 0.2479, 0.3365], ["Ir", "2i", 0.4966, 0.2516, 0.9962], ["O", "2i", 0.2091, 0.139, 0.7269], ["O", "2i", 0.3077, 0.9627, 0.0667], ["O", "2i", 0.3224, 0.6602, 0.6849], ["O", "2i", 0.3229, 0.5075, 0.0783]], "relaxed_in": "r²SCAN", "starting_structure": "a calculated one from the Alexandria database"}, "values": {"sites": {"Ir": {"isomer_shift_mm_per_s": 1.04, "quadrupole_splitting_mm_per_s": -4.61, "Vzz_1e21_V_per_m2": -26.8, "asymmetry": 0.86, "Vzz_axis": "at 85° to its shortest bond (to O)", "contact_hyperfine_field_T": null}}}, "ground_state": {"method": "r²SCAN", "program": "dft", "energy_above_hull_meV_per_atom": 71, "magnetic_order": "antiferromagnetic", "kind_of_order_is_decided_in_this_method": false}, "notes_on_the_results": {"notes": ["The parameters are for atoms at rest. Velocities are for the γ ray of 73 keV. The splitting has the sign of eQVzz, for the ground level's tabulated quadrupole moment Q of +751 mb (Stone, IAEA, INDC(NDS)-0833, 2021).", "At Ir the calculation gives a contact hyperfine field of size 33.5 T.", "By Löwdin's projections in the DFT code, Ir's d orbitals hold 6.64 electrons, and dxy + dx²−y² − (dxz + dyz)/2 − dz² is −0.39, with z along the axis of Vzz. These counts move charge from anions to cations, so they compare only between sites with like neighbours, and to about 0.03 electron. A positive imbalance makes Vzz more positive, but uneven p orbitals, which aren't counted, often outweigh it.", "The isomer shift is against Ir metal, from the density at the nucleus by a straight line that is fitted to the measured shifts of 7 sites. So few sites make the known error itself unsure, and five of them are complex ions, which we calculated in salts of our own choice.", "The remaining notes are on the crystal's structure and ground state.", "The crystal's relaxation began in space group C2/c with 12 atoms in the primitive cell, and didn't keep that symmetry.", "The magnetic order is undecided, since the lowest states are too close to rank with confidence.", "Without a U, the gap in r²SCAN of a compound with moments on an open d shell can be several times too narrow.", "We don't give the band gap with spin–orbit coupling, which is in doubt."]}, "run_times": {"this_property": ["r²SCAN single point with electric field gradients (24 atoms, 120 k-points, spin-polarised): 84 s on 16 vCPUs (Intel Xeon).", "r²SCAN single point (24 atoms, 120 k-points, spin-polarised): 52 s on 16 vCPUs (AMD EPYC).", "Together these used 36 vCPU-minutes."]}}